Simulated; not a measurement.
{"material": "amorphous SiO₂/largely crystalline HfO₂ with an oxide layer of 75% La and 25% Nb", "family": "dipole layers between amorphous silica and largely crystalline hafnia", "design": {"dopant": "Nb", "codopant": "La", "share": 75}, "added_cations_1e14_per_cm2": {"La": 5.44, "Nb": 1.81}, "method": "Learned potentials made this structure. NEP89 quenched the two films, and PET-MAD relaxed them, and then, with every mass set to 25 u, melted the middle of the stack at 5000 K, held it at 3200 K for 4.5 ps, cooled it to 1400 K in 9 ps and then to 100 K, and relaxed it. r²SCAN at 500 eV (PAW, Γ point, dipole correction) then relaxed it for up to 12 steps, towards 0.12 eV/Å. Atoms tagged 0 stayed where the potentials put them, and those tagged 2 moved as one body. The undoped stacks' and crystalline oxides' values were calculated beforehand in the DFT code, with the same PAW files. A threshold shift is the vacuum step of a blank, which is the same stack with a layer of HfO₂, less this stack's.", "check_against_measurements": "This method missed its check: for six elements, differences between mean shifts were 0.32 V off, where 0.25 was allowed and predicting no change gives 0.44. That supports a large change's direction, and not its size. The other quantities are unchecked. No measured shift was compared for Nb.", "limits": "There is no silicon channel, gate metal or fixed charge, and the layer was put at the interface by hand. The potentials have no explicit long-range electrostatics. PET-MAD's energies favour large dipoles more than r²SCAN's do, so it probably exaggerates differences between layers. The slab's free faces can set its gap. The melt's height is fixed by an assumed volume for each oxide, which the added thickness mostly repeats.", "note": "This is one small glass. Its step scatters from glass to glass by 0.6 to 1.2 V, depending on the layer, so only the mean of many is a prediction. A state's shares are as the DFT code divides it among the atoms, and another division would give other shares.", "zero_of_the_shifts": "The blank only adds HfO₂ to HfO₂, which should shift nothing, yet its vacuum step lies 0.26 ± 0.05 V from that of the stack with no layer, for an unknown cause. So the zero of these shifts is unsure by about that much, and those from the blank were mostly more negative than the measured ones.", "threshold_shift_of_all_cells_V": {"mean": -0.548, "standard_error": 0.065, "cells": 128, "mean_from_the_stack_with_no_layer": -0.283}, "r2SCAN": {"vacuum_step_hafnia_less_silica_eV": -0.835, "slab_gap_eV": 3.744, "highest_filled_state_shares": {"O": 0.93, "Si": 0.0, "Hf": 0.05, "La": 0.02, "Nb": 0.0}, "lowest_empty_state_shares": {"O": 0.31, "Si": 0.01, "Hf": 0.04, "La": 0.01, "Nb": 0.63}, "threshold_shift_V": -0.714, "largest_force_left_eV_per_angstrom": 0.087, "dopants": {"La": {"effective_coordination_number": 5.28, "oxygen_bond_angstrom": 2.414, "share_of_its_oxygens_on_Si": 0.33, "share_of_its_oxygens_on_Hf": 0.52}, "Nb": {"effective_coordination_number": 4.53, "oxygen_bond_angstrom": 1.93, "share_of_its_oxygens_on_Si": 0.11, "share_of_its_oxygens_on_Hf": 0.56}}, "Si_O_Si_bridges": 44, "oxygens_on_one_Si": 8, "O_O_bonds": 0}, "structure_from_the_learned_potentials": {"cell_angstrom": [10.5, 10.5, 30.0], "elements": "O O Si O O O O O O O Si O O O Si Si O O Si Si O O Si Si O O Si O Si Si O Si Si Si Si Si O Si Si O Si O Si O O O O O Si O O O O O O Si O O O O O O O Si O O Si O O O O O Hf O O Hf O O O O O Hf Hf Hf O Hf O O O O Hf O O O Hf O O Hf Hf O O O O O O O Hf O O O Hf Hf Hf O O O O O O O O Hf O O O Hf Hf Hf O Hf O Hf O O Hf O O O O Hf Hf Hf O O O O La O O La O O O O La O La La Nb La O Nb O O O O", "tags": "0101110100101101000010010111110001110000000001010000111101111101111110002112122122111122222122111122112112122111211221212211211212222112112212211111111111111111111111", "positions_angstrom": [[8.918, 8.432, 8.53], [2.916, 10.257, 12.52], [9.775, 1.052, 7.297], [7.547, 9.905, 10.217], [9.82, 8.887, 10.89], [5.587, 0.566, 11.458], [4.837, 8.443, 8.128], [10.0, 7.29, 12.943], [6.283, 1.078, 8.744], [0.777, 1.049, 6.709], [4.436, 6.565, 12.84], [5.702, 6.305, 5.7], [1.715, 8.155, 11.578], [5.341, 6.33, 10.087], [7.134, 6.383, 6.572], [8.896, 7.689, 14.103], [3.78, 4.45, 5.445], [2.109, 9.531, 5.584], [1.842, 8.138, 6.426], [5.511, 2.351, 8.099], [0.388, 9.731, 13.204], [2.535, 3.349, 7.399], [4.111, 5.93, 6.096], [8.448, 3.41, 10.515], [6.579, 3.515, 7.876], [0.94, 6.402, 17.147], [0.323, 1.713, 10.089], [3.343, 5.58, 12.22], [0.227, 8.455, 12.129], [8.469, 8.611, 10.059], [4.159, 5.885, 7.72], [8.142, 3.76, 7.598], [2.794, 3.078, 8.968], [1.442, 0.416, 12.778], [2.872, 4.044, 11.958], [0.882, 2.983, 14.144], [8.94, 2.442, 6.997], [2.239, 0.499, 6.283], [9.228, 8.556, 6.94], [8.087, 7.658, 6.17], [5.133, 6.892, 8.563], [8.111, 5.044, 6.573], [3.501, 2.99, 6.134], [4.367, 2.756, 9.167], [4.866, 2.257, 6.624], [0.788, 0.87, 11.385], [2.849, 6.98, 5.777], [7.651, 4.673, 11.28], [3.508, 9.333, 8.458], [3.264, 0.193, 7.564], [6.653, 6.576, 8.114], [2.259, 8.384, 7.995], [7.744, 7.274, 10.678], [1.537, 3.876, 12.951], [3.933, 2.947, 12.45], [3.127, 8.955, 11.523], [0.204, 7.961, 6.482], [2.538, 4.041, 10.312], [7.561, 2.097, 10.742], [5.972, 6.045, 12.464], [4.292, 8.036, 12.102], [1.103, 3.369, 15.753], [8.663, 4.085, 9.109], [6.672, 0.758, 10.325], [3.425, 9.541, 10.046], [9.98, 2.929, 10.817], [6.699, 6.097, 11.021], [1.694, 1.946, 9.291], [1.624, 1.471, 13.976], [9.102, 10.183, 6.688], [2.8, 1.732, 5.352], [9.939, 0.973, 8.917], [10.363, 7.982, 24.222], [4.624, 7.721, 17.441], [0.305, 1.968, 19.709], [6.863, 2.734, 24.224], [6.493, 2.483, 17.976], [1.616, 4.028, 24.596], [3.363, 1.259, 22.834], [3.15, 2.25, 19.414], [10.361, 9.234, 22.638], [3.363, 2.733, 24.222], [5.014, 1.224, 18.97], [10.258, 9.113, 20.451], [1.659, 4.793, 20.88], [8.561, 6.737, 19.306], [8.613, 1.588, 24.648], [3.363, 6.51, 22.836], [6.864, 6.509, 22.836], [8.611, 9.277, 24.596], [8.613, 5.397, 23.123], [8.669, 10.452, 20.84], [10.364, 6.512, 22.832], [1.612, 1.586, 24.646], [3.57, 3.843, 20.499], [6.78, 7.613, 19.014], [4.149, 1.104, 17.052], [10.274, 3.643, 20.44], [3.363, 7.983, 24.223], [5.113, 1.587, 24.648], [1.589, 9.986, 21.066], [0.441, 10.06, 18.754], [10.362, 1.26, 22.835], [8.735, 5.609, 17.491], [7.992, 9.002, 13.771], [5.114, 6.837, 24.648], [4.92, 6.696, 19.206], [6.862, 9.232, 22.639], [10.362, 3.984, 22.642], [7.025, 2.004, 14.102], [6.817, 9.137, 20.479], [3.888, 9.576, 16.815], [6.864, 7.982, 24.223], [8.94, 3.189, 16.785], [4.42, 6.72, 14.412], [5.109, 4.028, 24.596], [8.61, 4.029, 24.598], [1.953, 9.594, 16.505], [6.863, 1.26, 22.836], [5.361, 2.694, 20.451], [8.615, 6.836, 24.648], [5.113, 0.147, 23.123], [9.152, 8.441, 18.361], [2.932, 7.494, 19.605], [3.363, 3.983, 22.638], [3.406, 9.203, 20.583], [6.86, 3.988, 20.573], [1.612, 0.147, 23.121], [5.062, 0.016, 20.981], [5.113, 5.397, 23.124], [5.112, 9.277, 24.596], [8.612, 0.148, 23.123], [6.863, 3.982, 22.64], [3.64, 10.103, 18.842], [1.626, 6.036, 19.068], [1.611, 9.278, 24.594], [3.52, 5.081, 18.9], [0.193, 7.126, 19.918], [3.363, 9.232, 22.639], [10.363, 2.733, 24.224], [0.049, 8.948, 16.983], [1.612, 5.398, 23.124], [1.612, 6.837, 24.648], [8.472, 7.972, 20.905], [5.093, 9.595, 15.242], [7.842, 6.498, 14.302], [8.71, 1.008, 18.588], [9.71, 0.211, 16.494], [6.614, 5.118, 18.874], [6.127, 7.51, 15.553], [6.624, 10.439, 18.896], [8.638, 5.217, 20.898], [5.111, 5.237, 20.992], [9.819, 2.664, 13.83], [4.945, 1.184, 13.532], [0.353, 4.405, 18.661], [7.912, 4.188, 13.875], [8.761, 0.575, 14.418], [7.324, 4.035, 17.325], [1.707, 1.403, 17.876], [9.885, 5.161, 14.916], [10.38, 4.864, 16.584], [5.1, 7.979, 20.755], [8.392, 2.9, 19.941], [9.696, 8.047, 15.455], [6.501, 4.627, 15.839]]}, "structure_after_r2SCAN": {"cell_angstrom": [10.5, 10.5, 30.0], "elements": "O O Si O O O O O O O Si O O O Si Si O O Si Si O O Si Si O O Si O Si Si O Si Si Si Si Si O Si Si O Si O Si O O O O O Si O O O O O O Si O O O O O O O Si O O Si O O O O O Hf O O Hf O O O O O Hf Hf Hf O Hf O O O O Hf O O O Hf O O Hf Hf O O O O O O O Hf O O O Hf Hf Hf O O O O O O O O Hf O O O Hf Hf Hf O Hf O Hf O O Hf O O O O Hf Hf Hf O O O O La O O La O O O O La O La La Nb La O Nb O O O O", "tags": "0101110100101101000010010111110001110000000001010000111101111101111110002112122122111122222122111122112112122111211221212211211212222112112212211111111111111111111111", "positions_angstrom": [[8.918, 8.432, 8.53], [2.926, 10.349, 12.513], [9.775, 1.052, 7.297], [7.556, 9.932, 10.216], [9.844, 8.948, 10.862], [5.585, 0.611, 11.446], [4.837, 8.443, 8.128], [9.967, 7.426, 12.95], [6.283, 1.078, 8.744], [0.777, 1.049, 6.709], [4.397, 6.64, 12.749], [5.702, 6.305, 5.7], [1.727, 8.238, 11.598], [5.359, 6.328, 10.082], [7.134, 6.383, 6.572], [8.866, 7.883, 14.087], [3.78, 4.45, 5.445], [2.109, 9.531, 5.584], [1.842, 8.138, 6.426], [5.511, 2.351, 8.099], [0.403, 9.829, 13.202], [2.535, 3.349, 7.399], [4.111, 5.93, 6.096], [8.458, 3.439, 10.532], [6.579, 3.515, 7.876], [0.964, 6.686, 17.044], [0.322, 1.733, 10.07], [3.33, 5.685, 12.058], [0.235, 8.554, 12.128], [8.48, 8.642, 10.062], [4.159, 5.885, 7.72], [8.142, 3.76, 7.598], [2.794, 3.078, 8.968], [1.452, 0.507, 12.762], [2.83, 4.155, 11.864], [0.871, 3.138, 14.064], [8.94, 2.442, 6.997], [2.239, 0.499, 6.283], [9.228, 8.556, 6.94], [8.087, 7.658, 6.17], [5.133, 6.892, 8.563], [8.111, 5.044, 6.573], [3.501, 2.99, 6.134], [4.367, 2.756, 9.167], [4.866, 2.257, 6.624], [0.794, 0.896, 11.36], [2.849, 6.98, 5.777], [7.658, 4.709, 11.294], [3.508, 9.333, 8.458], [3.264, 0.193, 7.564], [6.653, 6.576, 8.114], [2.259, 8.384, 7.995], [7.755, 7.308, 10.681], [1.509, 4.022, 12.859], [3.89, 3.072, 12.358], [3.133, 9.049, 11.516], [0.204, 7.961, 6.482], [2.489, 4.104, 10.228], [7.574, 2.12, 10.721], [5.966, 6.131, 12.471], [4.321, 8.119, 12.023], [1.118, 3.551, 15.655], [8.663, 4.085, 9.109], [6.678, 0.783, 10.324], [3.401, 9.608, 10.027], [9.995, 2.952, 10.798], [6.712, 6.129, 11.03], [1.702, 1.943, 9.284], [1.609, 1.621, 13.906], [9.102, 10.183, 6.688], [2.8, 1.732, 5.352], [9.939, 0.973, 8.917], [10.367, 8.264, 24.114], [4.616, 8.046, 17.312], [0.182, 2.258, 19.778], [6.866, 3.016, 24.117], [6.444, 2.726, 17.778], [1.619, 4.309, 24.488], [3.366, 1.541, 22.727], [3.145, 2.537, 19.371], [10.365, 9.515, 22.531], [3.366, 3.014, 24.115], [5.006, 1.543, 18.848], [10.26, 9.418, 20.339], [1.66, 5.11, 20.755], [8.548, 7.07, 19.208], [8.617, 1.87, 24.541], [3.366, 6.792, 22.729], [6.868, 6.791, 22.728], [8.615, 9.559, 24.489], [8.617, 5.678, 23.016], [8.647, 10.751, 20.732], [10.367, 6.793, 22.725], [1.615, 1.868, 24.539], [3.584, 4.158, 20.394], [6.787, 7.958, 18.893], [4.058, 1.434, 16.95], [10.284, 4.02, 20.26], [3.367, 8.265, 24.116], [5.116, 1.868, 24.54], [1.59, 10.257, 20.95], [0.427, 10.432, 18.65], [10.366, 1.542, 22.728], [8.864, 5.827, 17.53], [7.926, 9.144, 13.665], [5.117, 7.118, 24.541], [4.934, 7.027, 19.068], [6.866, 9.514, 22.532], [10.366, 4.266, 22.534], [7.008, 2.184, 14.04], [6.814, 9.445, 20.381], [3.83, 9.902, 16.716], [6.868, 8.264, 24.116], [8.898, 3.544, 16.512], [4.27, 6.811, 14.314], [5.112, 4.309, 24.489], [8.613, 4.311, 24.491], [1.908, 9.93, 16.402], [6.867, 1.542, 22.729], [5.407, 3.025, 20.282], [8.619, 7.118, 24.541], [5.116, 0.428, 23.016], [9.17, 8.79, 18.318], [2.933, 7.81, 19.462], [3.366, 4.265, 22.531], [3.411, 9.502, 20.472], [6.858, 4.361, 20.464], [1.615, 0.429, 23.013], [5.059, 0.318, 20.885], [5.116, 5.679, 23.016], [5.116, 9.559, 24.489], [8.615, 0.43, 23.016], [6.866, 4.264, 22.533], [3.68, 10.39, 18.734], [1.661, 6.341, 18.932], [1.614, 9.559, 24.487], [3.556, 5.388, 18.801], [0.196, 7.404, 19.779], [3.367, 9.513, 22.532], [10.367, 3.015, 24.117], [0.033, 9.301, 16.905], [1.616, 5.679, 23.016], [1.615, 7.118, 24.541], [8.477, 8.27, 20.824], [4.99, 9.879, 15.111], [7.843, 6.688, 14.364], [8.673, 1.308, 18.494], [9.643, 0.526, 16.407], [6.575, 5.476, 18.77], [5.983, 7.726, 15.351], [6.606, 10.751, 18.805], [8.637, 5.52, 20.826], [5.131, 5.541, 20.896], [9.811, 2.83, 13.759], [4.917, 1.362, 13.488], [0.624, 4.512, 18.453], [7.941, 4.369, 13.97], [8.723, 0.725, 14.302], [7.342, 4.301, 17.308], [1.671, 1.821, 17.806], [10.004, 5.437, 14.809], [10.442, 5.122, 16.483], [5.1, 8.277, 20.639], [8.378, 3.482, 19.431], [9.653, 8.375, 15.404], [6.478, 4.954, 15.867]]}, "run_times": ["melt and quench of 2 cells with the learned potential PET-MAD, 64 runs (166 atoms): 2,450 to 6,468 s each on 4 vCPUs (AMD EPYC, Intel Xeon).", "r²SCAN relaxation, 128 runs (166 atoms): 124 to 1,191 s each on 16 vCPUs (AMD EPYC, Intel Xeon).", "HSE06 single point, 4 runs (166 atoms): 526 to 824 s each on 16 vCPUs (AMD EPYC, Intel Xeon)."]}